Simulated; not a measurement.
{"formula": "Y3Te2S", "space_group": "C2/m", "property": "relaxed structure and formation energy", "method": {"name": "r²SCAN+rVV10", "program": "dft"}, "notes": ["A learned potential took the relaxation's first steps, and DFT finished it. No distortion of lower symmetry was looked for, except any that an order of spins or orbitals brings, so the crystal may be unstable against one.", "The values with spin–orbit coupling rest on a further run, with no atom moved. All the others leave it out.", "The hull is built from a list of measured and predicted phases of these elements, in the same method. Most of those were relaxed by a learned potential and then loosely by DFT, which in a few left the potential's cell as it was.", "In our tests the cohesive energies of 22 transition metals missed by 0.4 eV per atom on average, and a compound carries its elements' errors in proportion.", "The states at the Fermi level are averaged over about 0.1 eV.", "A label such as Y1 counts that element's sites, in the structure's order.", "The formation energy is relative to hcp Y (ferromagnetic in r²SCAN+rVV10, unlike the real metal; the moments lower that metal by about 40 meV per Y atom), trigonal Te and orthorhombic S₈.", "Our list of phases has no other structure of this formula, so none was compared."], "values": {"formation_energy_eV_per_atom": -1.795, "energy_above_hull_meV_per_atom": 52, "cohesive_energy_eV_per_atom": 5.31, "band_gap_eV": 0.0, "states_at_fermi_level_per_eV_per_atom": 0.36, "unenhanced_sommerfeld_coefficient_mJ_per_K2_per_mol_of_atoms": 0.84, "density_g_per_cm3": 5.86, "volume_Å3_per_atom": 26.18, "magnetic_order": "none", "formation_energy_with_spin_orbit_eV_per_atom": -1.789, "band_gap_with_spin_orbit_eV": 0.0, "states_at_fermi_level_with_spin_orbit_per_eV_per_atom": 0.36, "dimensions_of_bonding": 3, "is_polar": false, "nearest_neighbours_Å": {"Y–S": 2.74, "Y–Te": 2.98}, "neighbours": {"Y1": "2 S at 2.74 Å, 4 Te (1 at 2.98, 1 at 3.00 and 2 at 3.16 Å) and 1 Y at 3.51 Å [YS₂Te₄ octahedron, angles 77 to 100°]", "Y2": "2 S at 2.75 Å, 4 Te at 3.01 to 3.21 Å and 1 Y at 3.61 Å [YS₂Te₄ octahedron, angles 80 to 98°]", "Te1": "6 Y (2 at 3.00 and 4 at 3.19 Å)", "Te2": "6 Y (2 at 2.98 and 4 at 3.01 Å)", "Te3": "6 Y (2 at 3.04, 2 at 3.16 and 2 at 3.21 Å)", "S": "6 Y (2 at 2.74 and 4 at 2.75 Å)"}, "lowest_mixture_of_other_formulas": [{"formula": "Y2TeS", "space_group": "P6_3/mmc", "share_of_atoms": 0.667, "formation_energy_eV_per_atom": -1.982, "structure_is_by_analogy": true}, {"formula": "YTe", "space_group": "P6_3/mmc", "share_of_atoms": 0.333, "formation_energy_eV_per_atom": -1.578, "structure_is_by_analogy": true}], "energy_above_that_mixture_meV_per_atom": 52}, "structure": {"cell": {"a": 7.224, "b": 12.529, "c": 7.35, "beta": 109.15}, "sites": [["Y", "4i", 0.2079, 0, 0.7077], ["Y", "8j", 0.2472, 0.1801, 0.2843], ["Te", "2a", 0, 0, 0], ["Te", "2d", 0, 0.5, 0.5], ["Te", "4g", 0, 0.3424, 0], ["S", "4h", 0, 0.1684, 0.5]], "relaxed_in": "r²SCAN+rVV10", "before_relaxation": {"source": "a calculated one from the Alexandria database", "space_group": "C2/m", "cell": {"a": 7.27, "b": 12.587, "c": 7.399, "beta": 109.1}, "sites": [["Y", "4i", 0.2068, 0, 0.7068], ["Y", "8j", 0.2464, 0.1806, 0.2845], ["Te", "2a", 0, 0, 0], ["Te", "2d", 0, 0.5, 0.5], ["Te", "4g", 0, 0.3432, 0], ["S", "4h", 0, 0.1687, 0.5]]}}, "notes_on_the_results": {"notes": ["Through its 4 Te and 2 S, each Y shares edges with 12 Y, and corners with 6 Y (Y–S/Te–Y 170 to 180°).", "The YTe in the mixture lies 35 meV per atom below a measured form, which is in space group Fm-3m (COD 9008769).", "No lower state came from starting with parallel spins."], "on_the_method": {"known_error": "On compounds with a large volume per atom in our tests, it missed measured formation enthalpies by 0.06 eV per atom and volumes by 1.7% on average. Its competing phases and elements may have used any of our builds. Put on one zero, their energies agreed within 0.13 meV per atom in nine of ten, but about one magnetic run in fifty ended in another state."}}, "run_times": {"relaxation_and_ground_state": ["The learned potential PET-MAD, first guess at the structure, which DFT may not use (12 atoms): 13 s on 4 vCPUs (AMD EPYC).", "r²SCAN+rVV10 single point (12 atoms, 32 k-points, spin-polarised): 24 s on 4 vCPUs (AMD EPYC).", "r²SCAN+rVV10 single point, 4 runs (12 atoms): from 7 s (108 k-points, light settings) to 14 s (108 k-points, spin-polarised, light settings) on 16 vCPUs (AMD EPYC), summing to 45 s.", "r²SCAN+rVV10 relaxation (12 atoms, 5×5×5 k-mesh, 4 steps): 12 s on 16 vCPUs (AMD EPYC).", "r²SCAN+rVV10 single point with band energies (12 atoms, 160 k-points, bands at 241 k-points): 21 s on 16 vCPUs (AMD EPYC).", "r²SCAN+rVV10 single point with density of states (12 atoms, 4×4×4 k-mesh, 8×8×8 k-mesh for the density of states): 14 s on 16 vCPUs (AMD EPYC).", "r²SCAN+rVV10+SOC single point with density of states (12 atoms, 4×4×4 k-mesh, 8×8×8 k-mesh for the density of states): 47 s on 16 vCPUs (AMD EPYC).", "Together these used 40 vCPU-minutes."]}}